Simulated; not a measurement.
{"formula": "Y6P3TeS2", "space_group": "C2/m", "property": "Bader charges", "method": {"name": "r²SCAN, with Bader's analysis of the density", "program": "our DFT code", "known_error": "In our tests on over 100 crystals, our DFT code's and VASP's mean charges of an element differed by 0.01 e in the median, and by about 0.3 e at most, in perchlorates, where our DFT code's match a calculation with all the electrons."}, "notes": ["Sites are numbered by element in the order of the structure's list, and are given only where an element's atoms differ by 0.05 e or more.", "A Bader charge is not an oxidation state: in a salt it's usually smaller, and in an alloy it also counts how the atoms share the space.", "Our own script averages the atoms' charges, and gives any maximum of the density on a bond between two like atoms of a non-metal or metalloid to those atoms.", "Electrons between the atoms, as in an electride, count as an atom's unless the density has a maximum there.", "The values leave out spin–orbit coupling."], "values": {"mean_charges_e": {"Y": 1.79, "P": -2.05, "Te": -1.42, "S": -1.57}, "charges_of_unlike_sites_e": {"Y1": 1.82, "Y2": 1.8, "Y3": 1.74}, "mean_basin_volumes_Å3": {"Y": 15.5, "P": 30.7, "Te": 37.0, "S": 29.7}}, "structure": {"cell": {"a": 17.688, "b": 4.024, "c": 8.152, "beta": 104.03}, "sites": [["Y", "4i", 0.1647, 0, 0.0894], ["Y", "4i", 0.1763, 0, 0.5805], ["Y", "4i", 0.4986, 0, 0.7753], ["P", "2a", 0, 0, 0], ["P", "4i", 0.3352, 0, 0.6688], ["Te", "2c", 0, 0, 0.5], ["S", "4i", 0.3314, 0, 0.1646]], "relaxed_in": "r²SCAN", "starting_structure": "a calculated one from the Alexandria database"}, "ground_state": {"method": "r²SCAN", "program": "our DFT code", "energy_above_hull_meV_per_atom": 39, "magnetic_order": "none"}, "run_times": {"this_property": ["Our DFT code, r²SCAN single point with Bader charges (12 atoms, 288 k-points): 16 s on 16 vCPUs (AMD EPYC)."]}}